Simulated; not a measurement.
{"formula": "ScAgGa2", "space_group": "P4/mmm", "property": "optical response and colour of a metal", "method": {"name": "r²SCAN", "program": "dft", "known_error": "In our tests on 21 metals, its reflectance near 633 nm missed the measured one by 4 percentage points in the median, but by 19 to 28 in copper, TiN and AuAl₂, and in an earlier test by 38 in VN."}, "notes": ["The spectrum is that of independent particles, without local fields or spin–orbit coupling. The free electrons' damping isn't calculated, but taken as 0.1 eV. The transitions between bands are smeared by 0.1 eV, and their lifetimes, which would smooth peaks and dips, are left out.", "A reflectance is a flat surface's at normal incidence, and the colour is that of its mirror reflection in daylight. They and ε are means over polarisations. The film is free-standing and has that mean ε, and the sunlight is AM1.5G. The sphere is far smaller than the wavelength, and a value for a range is a mean over photon energy.", "r²SCAN puts the filled d bands of Ag too high, so any transitions from them begin too low, in a true metal by some tenths of an eV.", "The lowest plasmon is taken as the first energy at which ε₁ rises through zero with an ε₂ under 2, or under 5 if that zero is sharp. The strongest peak of energy loss can lie far higher. Over 8 eV ε₁ often grazes zero, so the plasmon can be many eV wide, and another zero could have counted. Its energy hasn't been tested against measurement."], "caution": "The crystal's structure or ground state is in some doubt; see the notes after the results.", "structure": {"cell": {"a": 4.153, "c": 4.058}, "sites": [["Sc", "1a", 0, 0, 0], ["Ag", "1c", 0.5, 0.5, 0], ["Ga", "2e", 0, 0.5, 0.5]], "relaxed_in": "r²SCAN", "starting_structure": "a calculated one from the Alexandria database"}, "values": {"unscreened_plasma_energy_of_free_electrons_eV": 6.31, "least_unscreened_plasma_energy_over_polarisations_eV": 5.94, "polarisation_of_plasmon_and_onset": "none, as they are those of the mean ε", "lowest_plasmon_eV": 13.67, "interband_onset_eV": null, "reflectance_percent": {"450 nm": 56, "550 nm": 58, "633 nm": 58, "650 nm": 58}, "permittivity_at_633_nm": {"ε1": -5.5, "ε2": 20}, "interband_ε2": {"0.5 eV": 29, "0.75 eV": 34, "1 eV": 26, "1.25 eV": 23, "1.5 eV": 21, "2 eV": 19, "3 eV": 12, "5 eV": 7.9}, "plasmonic_quality_−ε1/ε2_at_633_nm": 0.27, "colour_CIELAB": {"L*": 81, "a*": -1, "b*": 2, "C*": 3}, "sunlight_absorbed_by_an_opaque_piece_percent": 36, "daylight_through_a_10_nm_film_percent": 23, "width_of_hyperbolic_range_eV": 0.0, "absorption_of_a_small_sphere_in_water_um2_per_um3": {"400 to 700 nm": 16, "700 to 1350 nm": 5.7}, "mean_interband_ε2_from_800_to_2500_nm": 27}, "ground_state": {"method": "r²SCAN", "program": "dft", "energy_above_hull_meV_per_atom": 71, "magnetic_order": "none"}, "notes_on_the_results": {"notes": ["The free electrons' plasma energy is 6.31 eV (6.5 across c and 5.9 along c). With the transitions between bands, the lowest plasmon lies at 13.67 eV, where the mean ε₁ rises through zero and ε₂, with the free electrons' part, is 0.53.", "Up to 8 eV, the mean ε₂ of the transitions between bands has a local peak of 36 at 0.7 eV. It is already over 1 at 0.3 eV, the lowest energy that is looked at, so no onset is given. A clear window, in which it stays under 1 just above the plasmon, is looked for only where the plasmon lies under 5 eV.", "At 633 nm, by axis, ε is −9.4 + 23i across c and 2.4 + 13i along c. Depending on the polarisation, it reflects 65% across c and 44% along c, a contrast of 21 points.", "The absorption of a small sphere of it in water has no strong, clear peak between 0.5 and 5 eV, but rises to 73 μm² per μm³ by 5 eV. The sphere's plasmon needs ε₁ near −3.5 and a small ε₂.", "From 3.74 eV to 4.39 eV, ε₁ is negative for one polarisation and positive for another, and that is the widest of several such stretches. But to count as hyperbolic it has to be larger in size than ε₂ in both, and no such range is 0.05 eV wide. Within that stretch it comes nearest at 4.28 eV, where ε is −4.7 + 9.6i across c and 0.58 + 12i along c.", "The remaining notes are on the crystal's structure and ground state.", "Another structure of this formula, one built by analogy with a form of TbAgGa₂, in space group Pnma, lies 65 meV per atom below the crystal."]}, "run_times": {"this_property": ["r²SCAN single point with independent-particle optics (4 atoms, 864 k-points, 57 bands, k·p interpolation between the k-points): 23 s on 4 vCPUs (AMD EPYC)."]}}